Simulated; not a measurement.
{"formula": "AgNb3O8", "space_group": "Ibam", "property": "point defect", "of": {"defect": "O vacancy", "site": ["O", "8j", 0.1094, 0.5746, 0]}, "method": {"name": "HSE06 supercell at one k-point, with the atoms held where r²SCAN left them after a search in PBEsol, and corrected for its size", "program": "VASP 6.6.1, with our DFT code for the band gap and the permittivities, and pydefect 0.10.1 for the correction", "known_error": "Seven anion vacancies' levels were 0.5 eV from measured ones on average."}, "notes": ["In such a compound of Nb, HSE06's gap may be too wide as well as too narrow, and the levels' depths err with it.", "The remaining notes are on the crystal's structure and ground state.", "The measured crystal that matches it was made under high pressure, and may be only metastable at normal pressure.", "A real form can lie above another if it is made at high pressure or temperature. DFT can also misrank two forms, as r²SCAN puts rutile above anatase, and hcp Co above bcc.", "r²SCAN puts Cu's and Ag's filled d levels too high, so such a compound's gap is typically 0.8 to 1.5 eV too narrow, and can close."], "caution": "Some of these results are doubtful; see the notes after them.", "values": {"host_band_gap_eV": 3.04, "stable_charges": [2, 0], "further_charges_may_be_stable": true, "transition_levels": [{"charges": "+2/0", "above_valence_band_eV": 2.3, "below_conduction_band_eV": 0.74}]}, "structure": {"cell": {"a": 7.399, "b": 10.355, "c": 7.049}, "sites": [["Ag", "4a", 0, 0, 0.25], ["Nb", "4b", 0.5, 0, 0.25], ["Nb", "8j", 0.245, 0.2338, 0], ["O", "8j", 0.0125, 0.1682, 0], ["O", "8j", 0.1094, 0.5746, 0], ["O", "16k", 0.1925, 0.3581, 0.1994]], "relaxed_in": "r²SCAN", "starting_structure": "a measured one from the Crystallography Open Database"}, "ground_state": {"method": "r²SCAN", "program": "our DFT code", "energy_above_hull_meV_per_atom": 9, "magnetic_order": "none"}, "notes_on_the_results": {"notes": ["Charges from +2 to 0 were calculated, in a supercell of 96 atoms whose images lie 10.2 Å apart. There, at one k-point, VASP relaxed eight defect structures with PBEsol, and then, with r²SCAN, the best at each charge that the defect held. A relaxation stops, often at its first step in the second functional, once it is predicted to gain under 4 meV more in the first or 8 meV in the second, and that gain is counted. One that runs out of steps may have up to 50 meV left. The size correction (after Kumagai and Oba) uses a static permittivity of 24 to 75 by axis. Of three sites it is on the one that is lowest at a charge of +2, by 0.02 and 0.40 eV in PBEsol. Its other charges were started only there, and on another site its levels may differ.", "VASP then ran HSE06 on four of the defect's structures and on the perfect cell, with the atoms held. Those are the states that were stable in r²SCAN or might become so, and the hybrid hasn't tested any other charge. The valence-band top is the perfect cell's highest level, moved by r²SCAN's step from its k-point to the true top, and the gap of 3.0 eV is HSE06's by our DFT code.", "As the Fermi level rises through the gap, the defect's charge goes from +2 to 0. (+2/0) lies 2.30 eV above the valence-band top and 0.74 eV below the conduction-band bottom. It takes more than one electron at once, but there the charge +1 lies 0.03 eV higher, so near that a negative U isn't shown. No negative state was found to be stable in the gap.", "Counting from the valence-band top, the study from r²SCAN's energies, in the same gap, has (+2/0) at 2.29 eV.", "At a charge of +2, its 3 nearest Nb (at first 1.97 to 2.09 Å away) move about 0.1 Å outwards, and its 3 nearest O (at first 2.24 to 2.31 Å away) move by 0.2 to 0.5 Å inwards. At a charge of 0, its 3 nearest Nb (at first 1.97 to 2.09 Å away) move about 0.05 Å inwards, and its 3 nearest O (at first 2.24 to 2.31 Å away) move about 0.15 Å inwards.", "No run was made at a negative charge, since the search stops where PBEsol shows no level of the defect's own for more electrons, so such a state isn't ruled out.", "The remaining notes are on the crystal's structure and ground state.", "The crystal lies 9 meV per atom above another structure of this formula, one built by analogy with a form of AgTa₃O₈, in space group P2_1/c."]}, "run_times": {"this_property": ["Our DFT code, r²SCAN single point (24 atoms, 45 k-points): 9 s on 4 vCPUs (Intel Xeon).", "Our DFT code, HSE06 single point with band energies (24 atoms, 45 k-points, bands at 2 k-points): 2.2 min on 16 vCPUs (Intel Xeon).", "Our DFT code, r²SCAN single point with band energies (24 atoms, 4×4×4 k-mesh, bands at 4 k-points): 19 s on 4 vCPUs (Intel Xeon).", "Our DFT code, r²SCAN DFPT Γ-point phonons, permittivity and Born charges with their ground state (24 atoms, 72 k-points, 192-point k-mesh for the field's response in a reduced basis): 39 min on 16 vCPUs (Intel Xeon).", "pydefect, finite-size charge corrections, 15 runs: 2 to 5 s each on 4 vCPUs, summing to 41 s.", "Its runs, timed or not, include those on the perfect crystal, and the semilocal search for the defect's structures."]}}